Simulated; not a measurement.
{"formula": "Y2PdCu3", "space_group": "Pmm2", "property": "orbital make-up of the electronic states", "method": {"name": "r²SCAN, with Löwdin's projections of the states", "program": "our DFT code", "known_error": "In our tests on 61 crystals, our DFT code and VASP agreed within 0.05 eV on a centre and 1 point on a share nine times in ten, but another choice of orbitals often changes a share by 10 to 60% of itself, and typically moves a centre by 0.1 eV, or by 0.3 for an early metal's d and 0.7 for a metal's p."}, "notes": ["Our DFT code projects the states on free atoms' orbitals, made orthogonal by Löwdin's method, and our own script averages over energy, so counts and shares are approximate.", "A shell's centre is the mean energy of the middle 80% of its filled states, over all its element's atoms, and its marks are the means around their 10% and 90% points. Its count includes its share of the bonds, so a formally empty shell has one too.", "Energies are from the Fermi level, and states are counted down to −12 eV, or −17 for Y 4d. A shell may have gaps between its marks, so its centre is a mean and needn't be a level. Weight in a distant band can pull a mark far out, and the centre too.", "Densities of states are of both spins, and are converged to about 5%, except beside narrow peaks and in dips. Those at the Fermi level are averaged over about 0.1 eV, so beside a steep edge they take in its tail.", "The rest of the states lies in shells that aren't named, such as most elements' outer s, or in no orbital, as between the atoms. Most metals' empty p shells aren't projected on, so their neighbours' counts and shares take in part of that weight.", "The d shell of Y is wide enough to take in part of the neighbours' states, so its weight in the filled states and at the Fermi level can be too high."], "values": {"filled_shells": {"Y 4d": {"electrons_per_atom": 2.1, "centre_eV": -2.47, "lower_mark_eV": -4.7, "upper_mark_eV": -0.2}, "Pd 4d": {"electrons_per_atom": 9.4, "centre_eV": -3.4, "lower_mark_eV": -4.5, "upper_mark_eV": -2.0}, "Cu 3d": {"electrons_per_atom": 9.7, "centre_eV": -3.14, "lower_mark_eV": -4.1, "upper_mark_eV": -2.2}}, "states_at_the_fermi_level_per_eV_per_atom": 0.59, "mean_states_per_eV_per_atom_in_ranges_from_the_fermi_level": {"−1.5 to 0 eV": 0.45, "−0.3 to 0 eV": 0.6, "0 to 0.3 eV": 0.57, "0 to 1.5 eV": 0.73}, "shares_at_the_fermi_level_percent": {"Y 4d": 54, "Cu 3d": 7, "Pd 4d": 4, "the rest": 35}, "states_at_the_fermi_level_per_eV_per_atom_of_its_element": {"Y 4d": 0.96, "Pd 4d": 0.14, "Cu 3d": 0.082}}, "structure": {"cell": {"a": 3.583, "b": 4.243, "c": 7.378}, "sites": [["Y", "1a", 0, 0, 0], ["Y", "1b", 0, 0.5, 0.4958], ["Pd", "1c", 0.5, 0, 0.3345], ["Cu", "1c", 0.5, 0, 0.6761], ["Cu", "1d", 0.5, 0.5, 0.1516], ["Cu", "1d", 0.5, 0.5, 0.8275]], "relaxed_in": "r²SCAN", "starting_structure": "a calculated one from the Alexandria database"}, "ground_state": {"method": "r²SCAN", "program": "our DFT code", "energy_above_hull_meV_per_atom": 47, "magnetic_order": "none"}, "notes_on_the_results": {"notes": ["Within 1.5 eV of the Fermi level the density of states, per eV and atom and averaged over about 0.1 eV, is highest (0.88) at +1.25 eV. Within 1.5 eV of the Fermi level it is lowest (0.32) at −0.50 eV."]}, "run_times": {"this_property": ["Our DFT code, r²SCAN single point with density of states (6 atoms, 450 k-points, 2,592-point k-mesh for the density of states): 50 s on 16 vCPUs (Intel Xeon)."]}}